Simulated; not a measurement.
{"formula": "La2Pd2Ge", "space_group": "Immm", "property": "relaxed structure and formation energy", "method": {"name": "r²SCAN", "program": "dft", "known_error": "On alloys and other crystals with few anions or none in our tests, it missed measured formation enthalpies by 0.05 eV per atom and volumes by 1.5% on average. Its competing phases and elements may have used any of our builds. Put on one zero, their energies agreed within 0.13 meV per atom in nine of ten, but about one magnetic run in fifty ended in another state."}, "notes": ["A learned potential took the relaxation's first steps, and DFT finished it. No distortion of lower symmetry was looked for, except any that an order of spins or orbitals brings, so the crystal may be unstable against one.", "The hull is built from a list of measured and predicted phases of these elements, in the same method. Most of those were relaxed by a learned potential and then loosely by DFT, which in a few left the potential's cell as it was.", "In our tests the cohesive energies of 22 transition metals missed by 0.4 eV per atom on average, and a compound carries its elements' errors in proportion.", "The states at the Fermi level are averaged over about 0.1 eV.", "The formation energy is relative to double hcp La, fcc Pd (ferromagnetic in r²SCAN, unlike the real metal; the moments lower that metal by about 10 meV per Pd atom) and diamond Ge."], "structure": {"cell": {"a": 4.64, "b": 5.752, "c": 8.519}, "sites": [["La", "4i", 0, 0, 0.2985], ["Pd", "4g", 0, 0.2617, 0], ["Ge", "2b", 0, 0.5, 0.5]], "relaxed_in": "r²SCAN", "before_relaxation": {"source": "a guess, made by putting other elements into a known structure and scaling its cell", "space_group": "Immm", "cell": {"a": 4.546, "b": 5.667, "c": 8.867}, "sites": [["La", "4i", 0, 0, 0.296], ["Pd", "4g", 0, 0.2641, 0], ["Ge", "2b", 0, 0.5, 0.5]]}}, "values": {"formation_energy_eV_per_atom": -0.911, "energy_above_hull_meV_per_atom": 38, "cohesive_energy_eV_per_atom": 4.9, "band_gap_eV": 0.0, "states_at_fermi_level_per_eV_per_atom": 0.26, "unenhanced_sommerfeld_coefficient_mJ_per_K2_per_mol_of_atoms": 0.62, "density_g_per_cm3": 8.23, "volume_Å3_per_atom": 22.74, "magnetic_order": "none", "dimensions_of_bonding": 3, "is_polar": false, "nearest_neighbours_Å": {"Pd–Pd": 2.74, "Pd–Ge": 2.77, "La–Pd": 2.95}, "neighbours": {"La": "6 Pd (2 at 2.95 and 4 at 3.20 Å), 4 Ge (2 at 3.35 and 2 at 3.44 Å) and 5 La (1 at 3.43 and 4 at 3.79 Å)", "Pd": "2 Pd at 2.74 and 3.01 Å, 2 Ge at 2.77 Å and 6 La (2 at 2.95 and 4 at 3.20 Å)", "Ge": "4 Pd at 2.77 Å and 8 La (4 at 3.35 and 4 at 3.44 Å) [distorted icosahedron]"}, "lowest_mixture_of_other_formulas": [{"formula": "LaPdGe", "space_group": "Pnma", "share_of_atoms": 0.6, "formation_energy_eV_per_atom": -1.019, "structure_is_by_analogy": true}, {"formula": "LaPd", "space_group": "Cmcm", "share_of_atoms": 0.4, "formation_energy_eV_per_atom": -0.844, "structure_is_from": "the Materials Project"}], "energy_above_that_mixture_meV_per_atom": 38}, "notes_on_the_results": {"notes": ["Another structure of this formula, one from Alexandria in space group C2/c, lies 3 meV per atom above the crystal, which counts as a tie, and has nearly the same volume.", "No lower state came from starting with parallel spins.", "Its electrons could fill whole bands, but these overlap the next by at least 0.74 eV."]}, "run_times": {"relaxation_and_ground_state": ["The learned potential PET-MAD, first guess at the structure, which DFT may not use (5 atoms): 15 s on 4 vCPUs (AMD EPYC).", "r²SCAN single point, 5 runs (5 atoms): from 8 s (256 k-points, light settings) to 30 s (864 k-points) on 4 vCPUs (Intel Xeon), summing to 87 s.", "r²SCAN relaxation (5 atoms, 384 k-points, 6 steps): 39 s on 4 vCPUs (Intel Xeon).", "r²SCAN single point with band energies (5 atoms, 540 k-points, bands at 300 k-points): 24 s on 4 vCPUs (Intel Xeon).", "Together these used 11 vCPU-minutes."]}}